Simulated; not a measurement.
{"formula": "K4SrSi3O9", "space_group": "Ama2", "property": "effective masses", "method": {"name": "r²SCAN without spin–orbit coupling or phonons, as the bare bands' conductivity masses, averaged over each edge's carriers at 300 K", "program": "The DFT code and BoltzTraP2 26.3.1", "known_error": "We have no test on bands as narrow as its holes', whose masses depend strongly on the functional, and whose real carriers often hop as small polarons, while in our tests the electrons' masses of 12 semiconductors were 8% off HSE06's."}, "notes": ["A carrier's mass is the harmonic mean over directions.", "The distance to the next band is the least at one k-point, among the states within 0.1 eV of the edge.", "A density-of-states mass gives the effective density of states at 300 K, and can lie under the conductivity mass where a band isn't parabolic.", "Values are capped at 50 mₑ. A heavier mass is only rough, and the interpolation's noise can make it far too light.", "Coordinates of k are in the reciprocal axes of the conventional cell.", "The remaining notes are on the crystal's structure and ground state.", "The gap in r²SCAN is typically 20 to 30% too narrow, by our tests."], "structure": {"cell": {"a": 10.999, "b": 7.945, "c": 11.919}, "sites": [["K", "4a", 0, 0, 0], ["K", "4a", 0, 0, 0.4441], ["K", "4b", 0.25, 0.0539, 0.6566], ["K", "4b", 0.25, 0.2234, 0.9491], ["Sr", "4b", 0.25, 0.4901, 0.7099], ["Si", "4b", 0.25, 0.2758, 0.4089], ["Si", "8c", 0.0311, 0.3057, 0.2305], ["O", "4a", 0, 0, 0.6847], ["O", "4b", 0.25, 0.074, 0.4192], ["O", "4b", 0.25, 0.378, 0.524], ["O", "8c", 0.0903, 0.2802, 0.778], ["O", "8c", 0.1027, 0.2134, 0.1314], ["O", "8c", 0.1289, 0.3385, 0.3362]], "relaxed_in": "r²SCAN", "starting_structure": "a calculated one from the Materials Project"}, "values": {"electron_mass_mₑ": 0.49, "electron_masses_by_direction_mₑ": {"along b": 0.48, "along c": 0.49, "along a": 0.49}, "electron_density_of_states_mass_mₑ": 0.48, "effective_density_of_conduction_states_at_300_K_per_cm3": 8.3e+18, "conduction_bottom_at": "Γ", "distance_to_the_next_conduction_band_eV": 1.2, "hole_mass_mₑ": 44, "hole_masses_by_direction_mₑ": {"along a": 20, "along b": "over 50", "along c": "over 50"}, "hole_density_of_states_mass_mₑ": 21, "effective_density_of_valence_states_at_300_K_per_cm3": 2.4e+21, "valence_top_at": "near k = (0, 0.67, 0)", "distance_to_the_next_valence_band_eV": 0.0}, "ground_state": {"method": "r²SCAN", "program": "dft", "energy_above_hull_meV_per_atom": 0, "magnetic_order": "none"}, "notes_on_the_results": {"notes": ["Holes, whose edge lies at a point near k = (0, 0.67, 0): 19.8 mₑ along a, 75 along b and 220 along c, with a harmonic mean of 43.8. Their density-of-states mass, with all bands and valleys, is 20.8 mₑ. At the edge's own wavevector, the next band lies 0.06 eV lower. Among the states within 0.1 eV of the edge, that vertical distance falls to zero."]}, "run_times": {"this_property": ["r²SCAN single point with band energies, 5 runs (34 atoms, 24 k-points): from 22 s (bands at 26 k-points) to 2.6 min (bands at 320 k-points) on 16 vCPUs (AMD EPYC), summing to 7.0 min.", "r²SCAN single point with band energies (34 atoms, 24 k-points, bands at 1 k-point): 29 s on 4 vCPUs (AMD EPYC).", "BoltzTraP2, band interpolation and Boltzmann transport (34 atoms, 10 bands, 184 irreducible k-points): 4 s on 4 vCPUs (Intel Xeon).", "Together these used 1.9 vCPU-hours."]}}